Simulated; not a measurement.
{"formula": "YNi6Al6", "space_group": "Immm", "property": "relaxed structure and formation energy", "method": {"name": "r²SCAN", "program": "dft", "known_error": "On alloys and other crystals with few anions or none in our tests, it missed measured formation enthalpies by 0.05 eV per atom and volumes by 1.5% on average. Its competing phases and elements may have used any of our builds. Put on one zero, their energies agreed within 0.13 meV per atom in nine of ten, but about one magnetic run in fifty ended in another state."}, "notes": ["A learned potential took the relaxation's first steps, and DFT finished it. No distortion of lower symmetry was looked for, except any that an order of spins or orbitals brings, so the crystal may be unstable against one.", "The hull is built from a list of measured and predicted phases of these elements, in the same method. Most of those were relaxed by a learned potential and then loosely by DFT, which in a few left the potential's cell as it was.", "In our tests the cohesive energies of 22 transition metals missed by 0.4 eV per atom on average, and a compound carries its elements' errors in proportion.", "The states at the Fermi level are averaged over about 0.1 eV.", "A label such as Ni1 counts that element's sites, in the structure's order.", "The formation energy is relative to hcp Y (ferromagnetic in r²SCAN, unlike the real metal; the moments lower that metal by about 40 meV per Y atom), ferromagnetic fcc Ni and fcc Al.", "Our list of phases has no other structure of this formula, so none was compared."], "values": {"formation_energy_eV_per_atom": -0.596, "energy_above_hull_meV_per_atom": 67, "cohesive_energy_eV_per_atom": 4.72, "band_gap_eV": 0.0, "states_at_fermi_level_per_eV_per_atom": 0.57, "unenhanced_sommerfeld_coefficient_mJ_per_K2_per_mol_of_atoms": 1.35, "density_g_per_cm3": 5.77, "volume_Å3_per_atom": 13.34, "magnetic_order": "none", "dimensions_of_bonding": 3, "is_polar": false, "nearest_neighbours_Å": {"Ni–Al": 2.45, "Ni–Ni": 2.45, "Y–Al": 2.82}, "neighbours": {"Y": "8 Al (2 at 2.82, 4 at 2.97 and 2 at 2.98 Å) and 12 Ni (4 at 3.12 and 8 at 3.22 Å)", "Ni1": "4 Ni at 2.47 Å, 6 Al (4 at 2.56 and 2 at 2.61 Å) and 2 Y at 3.12 Å [distorted icosahedron]", "Ni2": "6 Al (2 at 2.45, 2 at 2.55 and 2 at 2.58 Å), 4 Ni (2 at 2.45 and 2 at 2.47 Å) and 2 Y at 3.22 Å [icosahedron]", "Al1": "6 Ni (4 at 2.58 and 2 at 2.61 Å), 7 Al (1 at 2.63, 2 at 2.91 and 4 at 3.07 Å) and 1 Y at 2.82 Å", "Al2": "6 Ni (4 at 2.55 and 2 at 2.56 Å), 7 Al (1 at 2.60, 2 at 2.77 and 4 at 3.07 Å) and 1 Y at 2.98 Å", "Al3": "6 Ni (4 at 2.45 and 2 at 2.56 Å), 4 Al (2 at 2.77 and 2 at 2.91 Å) and 2 Y at 2.97 Å"}, "lowest_mixture_of_other_formulas": [{"formula": "NiAl", "space_group": "Pm-3m", "share_of_atoms": 0.538, "formation_energy_eV_per_atom": -0.676, "structure_is_from": "the Materials Project"}, {"formula": "YNi3Al2", "space_group": "P6/mmm", "share_of_atoms": 0.231, "formation_energy_eV_per_atom": -0.611, "structure_is_by_analogy": true}, {"formula": "YNi2Al3", "space_group": "P6/mmm", "share_of_atoms": 0.231, "formation_energy_eV_per_atom": -0.686, "structure_is_from": "the Materials Project"}], "energy_above_that_mixture_meV_per_atom": 67}, "structure": {"cell": {"a": 4.898, "b": 8.275, "c": 8.56}, "sites": [["Y", "2a", 0, 0, 0], ["Ni", "4h", 0, 0.2663, 0.5], ["Ni", "8k", 0.25, 0.25, 0.25], ["Al", "4g", 0, 0.3414, 0], ["Al", "4i", 0, 0, 0.348], ["Al", "4j", 0.5, 0, 0.1962]], "relaxed_in": "r²SCAN", "before_relaxation": {"source": "a calculated one from the Alexandria database", "space_group": "Immm", "cell": {"a": 4.951, "b": 8.328, "c": 8.645}, "sites": [["Y", "2a", 0, 0, 0], ["Ni", "4h", 0, 0.2656, 0.5], ["Ni", "8k", 0.25, 0.25, 0.25], ["Al", "4g", 0, 0.3412, 0], ["Al", "4i", 0, 0, 0.3474], ["Al", "4j", 0.5, 0, 0.1943]]}}, "notes_on_the_results": {"notes": ["The relaxed crystal is itself among the listed phases, one built by analogy with a form of YFe₆Al₆.", "No lower state came from starting with parallel or opposed spins."]}, "run_times": {"relaxation_and_ground_state": ["The learned potential PET-OMat, first guess at the structure, which DFT may not use (13 atoms): 6 s on 4 vCPUs (AMD EPYC).", "r²SCAN single point, 6 runs (13 atoms): from 14 s (48 k-points, spin-polarised) to 54 s (180 k-points, spin-polarised, light settings) on 4 vCPUs (Intel Xeon), summing to 3.0 min.", "r²SCAN single point, 5 runs: from 13 s (13 atoms, 500 k-points) to 52 s (26 atoms, 90 k-points, spin-polarised, light settings) on 16 vCPUs (Intel Xeon), summing to 2.1 min.", "r²SCAN relaxation, 2 runs (13 atoms): 11 s (256 k-points, 5 steps) and 18 s (500 k-points, 4 steps) on 16 vCPUs (Intel Xeon).", "r²SCAN single point with band energies (13 atoms, 256 k-points, bands at 228 k-points): 17 s on 16 vCPUs (Intel Xeon).", "Together these used 58 vCPU-minutes."]}}